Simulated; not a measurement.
{"formula": "AlPS4", "space_group": "P222", "property": "phonon spectrum", "method": {"name": "harmonic phonons by finite displacements in r²SCAN+rVV10", "program": "Our DFT code for the forces and phonopy 4.13 for the interpolation, with our own scripts for the force constants and sums", "known_error": "In our tests of r²SCAN, 11 of 136 crystals with a measured structure had an imaginary mode, and in 7 crystals whose lowest mode was at 20i to 73i cm⁻¹, VASP's lay within 9 cm⁻¹ of it."}, "notes": ["The LO–TO splitting is from Born charges and ε∞ found by perturbation theory in our DFT code with r²SCAN.", "The optical frequencies at Γ are without the shift of the longitudinal modes.", "The zone's boundary is listed only where a wave doubles the cell.", "A negative frequency is an imaginary one.", "Wavevectors q are in the reciprocal axes of the conventional cell.", "The remaining notes are on the crystal's structure and ground state.", "A real form can lie above another if it is made at high pressure or temperature. DFT can also misrank two forms, as r²SCAN puts rutile above anatase, and hcp Co above bcc.", "The gap in r²SCAN+rVV10 is typically 20 to 30% too narrow, by our tests."], "caution": "Some of these results are doubtful; see the notes after them.", "structure": {"cell": {"a": 5.639, "b": 5.643, "c": 9.51}, "sites": [["Al", "1a", 0, 0, 0], ["Al", "1f", 0.5, 0, 0.5], ["P", "1b", 0.5, 0, 0], ["P", "1h", 0.5, 0.5, 0.5], ["S", "4u", 0.275, 0.2076, 0.8816], ["S", "4u", 0.2889, 0.2761, 0.3838]], "relaxed_in": "r²SCAN+rVV10", "starting_structure": "a measured one from the Crystallography Open Database"}, "values": {"has_imaginary_modes": null, "highest_frequency_cm-1": 604, "optical_frequencies_at_gamma_cm-1": [36, 48, 58, 82, 84, 131, 135, 142, 142, 144, 155, 210, 210, 211, 218, 341, 342, 351, 354, 385, 395, 400, 402, 426, 427, 450, 451, 559, 573, 578, 579, 598, 599], "highest_longitudinal_frequency_at_gamma_cm-1": 604, "frequencies_at_zone_boundary_cm-1": {"q = (0, 1/2, 0)": [-10, 37, 47, 49, 66, 82, 85, 92, 104, 131, 137, 142, 158, 202, 211, 216, 224, 227, 228, 341, 353, 390, 394, 395, 401, 402, 418, 426, 451, 539, 563, 569, 581, 588, 592, 594], "q = (1/2, 0, 0)": [10, 34, 45, 45, 50, 78, 96, 97, 113, 135, 136, 138, 147, 202, 214, 216, 225, 230, 230, 342, 350, 385, 391, 400, 401, 407, 417, 426, 450, 549, 561, 571, 576, 579, 593, 600], "q = (0, 0, 1/2)": [17, 30, 34, 38, 39, 40, 63, 104, 129, 131, 134, 145, 148, 159, 210, 211, 214, 215, 341, 342, 351, 354, 386, 395, 400, 402, 426, 427, 450, 451, 574, 577, 580, 581, 596, 598], "q = (0, 1/2, 1/2)": [22, 42, 42, 59, 62, 69, 86, 91, 106, 136, 143, 144, 150, 202, 211, 216, 224, 227, 229, 341, 353, 389, 395, 395, 401, 402, 418, 426, 451, 540, 566, 568, 575, 587, 593, 594], "q = (1/2, 0, 1/2)": [30, 38, 38, 44, 64, 68, 93, 100, 105, 129, 140, 145, 146, 205, 211, 215, 225, 229, 229, 342, 350, 385, 391, 400, 401, 407, 416, 426, 450, 542, 570, 571, 573, 584, 595, 595], "q = (1/2, 1/2, 0)": [49, 73, 73, 75, 81, 88, 90, 94, 98, 103, 134, 146, 203, 204, 222, 222, 225, 226, 230, 230, 389, 390, 396, 401, 401, 407, 415, 417, 529, 535, 573, 574, 578, 580, 582, 590], "q = (1/2, 1/2, 1/2)": [51, 63, 74, 79, 79, 83, 90, 93, 107, 111, 132, 140, 202, 206, 220, 223, 224, 228, 230, 230, 389, 390, 396, 401, 401, 407, 415, 416, 529, 535, 574, 574, 580, 582, 584, 584]}, "dispersion_cm-1": {"(ζ, 0, 0)": {"ζ = 0": [0, 0, 0, 36, 48, 58, 82, 84, 131, 135, 142, 142, 144, 155, 210, 210, 211, 218, 342, 343, 351, 354, 385, 395, 401, 402, 426, 427, 450, 507, 559, 573, 578, 587, 599, 604], "ζ = 1/4*": [14, 27, 40, 46, 54, 77, 83, 117, 119, 128, 136, 137, 142, 152, 211, 214, 219, 224, 295, 342, 350, 380, 385, 398, 401, 404, 421, 427, 450, 528, 560, 573, 577, 585, 596, 602], "ζ = 1/2": [10, 34, 45, 45, 50, 78, 96, 97, 113, 135, 136, 138, 147, 202, 214, 216, 225, 230, 230, 342, 350, 385, 391, 400, 401, 407, 417, 426, 450, 549, 561, 571, 576, 579, 593, 600]}, "(0, ζ, 0)": {"ζ = 0": [0, 0, 0, 36, 48, 58, 82, 84, 131, 135, 142, 142, 145, 155, 210, 210, 211, 218, 341, 343, 351, 354, 385, 395, 401, 402, 426, 427, 451, 508, 559, 578, 579, 585, 598, 602], "ζ = 1/4*": [12, 27, 37, 40, 61, 81, 92, 113, 114, 114, 139, 141, 142, 157, 211, 214, 218, 224, 293, 341, 354, 379, 389, 395, 401, 402, 422, 426, 451, 524, 560, 574, 581, 587, 595, 598], "ζ = 1/2": [-10, 37, 47, 49, 66, 82, 85, 92, 104, 131, 137, 142, 158, 202, 211, 216, 224, 227, 228, 341, 353, 390, 394, 395, 401, 402, 418, 426, 451, 539, 563, 569, 581, 588, 592, 594]}, "(0, 0, ζ)": {"ζ = 0": [0, 0, 0, 36, 48, 59, 82, 84, 131, 135, 142, 144, 144, 155, 210, 210, 211, 218, 341, 342, 351, 354, 386, 395, 401, 402, 426, 427, 450, 451, 573, 577, 579, 581, 598, 599], "ζ = 1/4*": [12, 16, 21, 36, 45, 53, 69, 97, 131, 132, 137, 145, 147, 157, 210, 211, 212, 217, 341, 342, 351, 354, 386, 395, 400, 402, 426, 427, 450, 451, 573, 577, 580, 581, 597, 599], "ζ = 1/2": [17, 30, 34, 38, 39, 40, 63, 104, 129, 131, 134, 145, 148, 159, 210, 211, 214, 215, 341, 342, 351, 354, 386, 395, 400, 402, 426, 427, 450, 451, 574, 577, 580, 581, 596, 598]}}, "density_of_states": {"bin_width_cm-1": 40, "percent_of_modes": [4, 11, 10, 12, 1, 12, 1, 2, 2, 10, 12, 2, 2, 2, 17, 0], "percent_imaginary": "<0.1"}, "mean_frequency_cm-1": null, "zero_point_energy_meV_per_atom": null, "vibrational_entropy_J_per_K_mol_atoms": null, "isochoric_heat_capacity_J_per_K_mol_atoms": null}, "ground_state": {"method": "r²SCAN+rVV10", "program": "our DFT code", "energy_above_hull_meV_per_atom": 23, "magnetic_order": "none"}, "notes_on_the_results": {"notes": ["The force constants are from frozen waves at 8 distinct wavevectors, on a superlattice that is at least 11 Å across. One more wave was calculated, where the interpolation was imaginary.", "It isn't settled whether any mode is imaginary. The lowest calculated mode is 10i cm⁻¹ at q = (0, 1/2, 0). That mode's stiffness is within the calculation's noise of zero. It has 77% of its kinetic energy on S, 13% on P and 11% on Al. S moves furthest.", "The sums over the modes don't count as values, since they need every mode to be real, which is in doubt. With every imaginary mode taken as a real one of the same size, the sums over the zone give a mean frequency of 291 cm⁻¹, a zero-point energy of 54.2 meV per atom, and at 298 K an entropy of 26.4 and a heat capacity of 20.4 J/(K·mol of atoms). The lowest gap in the spectrum runs from 343 to 350 cm⁻¹.", "The dispersion's lines are in the reciprocal axes of the conventional cell, and run from Γ up to the wave that doubles the primitive cell. A point with * is interpolated, which is least sure for the lowest branches, and can make a real mode imaginary. At ζ = 0 the longitudinal modes have their shift for that direction. Here the interpolation may well make the lowest modes too soft.", "The remaining notes are on the crystal's structure and ground state.", "Its volume ends 5% larger than in the measured structure from which it began, which is beyond the usual error.", "The crystal lies 23 meV per atom above another structure of this formula, one built by analogy with a form of GaPS₄, in space group P2_1/c."]}, "run_times": {"this_property": ["Our DFT code, r²SCAN+rVV10 single point, 2 runs (12 atoms): 19 s (64 k-points) and 20 s (75 k-points) on 4 vCPUs (AMD EPYC).", "Our DFT code, r²SCAN+rVV10 single point, 100 runs: from 7 s (12 atoms, 64 k-points) to 40 s (60 atoms, 15 k-points) on 16 vCPUs (AMD EPYC), summing to 24 min.", "Our DFT code, r²SCAN DFPT permittivity and Born charges with their ground state (12 atoms, 36 k-points, further k-points of its own for the field's response): 18 s on 16 vCPUs (AMD EPYC).", "phonopy, phonon spectrum and thermal properties from given force constants (12 atoms): 2 s on 4 vCPUs (AMD EPYC).", "phonopy, phonon density of states from given force constants (12 atoms): 2 s on 4 vCPUs (AMD EPYC).", "phonopy, phonon dispersion from given force constants (12 atoms): 2 s on 4 vCPUs (AMD EPYC).", "Together these used 6.6 vCPU-hours."]}}